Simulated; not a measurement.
{"formula": "Co3Si", "space_group": "P6_3/mmc", "property": "dilute substitutional solute", "of": {"solute": "Fe"}, "method": {"name": "r²SCAN supercell, relaxed in a fixed cell and corrected for its strain", "program": "dft", "known_error": "In pure non-magnetic metals, plain r²SCAN missed 22 measured heats of solution by 0.13 eV on average and up to 0.5, 32 changes of volume by 0.6 Å³ and up to 3.8, with transition metals' the worst, and 18 bindings with a vacancy by 0.07 eV and up to 0.2, and all three heats at saturation were 0.3 to 0.7 eV too high; no compound was checked; no magnet was checked in this functional."}, "notes": ["One atom of Fe took the place of one of Co or Si in a ferromagnetic supercell of 64 atoms that repeats every 9.5 Å, and the atoms were relaxed in the fixed cell. Each of two unlike sites was calculated.", "The remaining notes are on the crystal's structure and ground state.", "A real form can lie above another if it is made at high pressure or temperature. DFT can also misrank two forms, as r²SCAN puts rutile above anatase, and hcp Co above bcc.", "r²SCAN puts the magnetic metals Cr, Fe and Co too low in energy beside many of their compounds, so one that has been made can seem unstable, most of all where that element is among its competing phases.", "r²SCAN can give a metal moments that are too large, or that the real one lacks, and can choose the wrong order."], "structure": {"cell": {"a": 4.908, "c": 4.06}, "sites": [["Co", "6h", 0.8311, 0.6622, 0.25], ["Si", "2c", "1/3", "2/3", 0.25]], "relaxed_in": "r²SCAN", "starting_structure": "a calculated one from the Materials Project"}, "values": {"heat_of_solution_from_its_element_eV": null, "heat_of_solution_at_saturation_eV": null, "change_of_volume_Å3_per_solute_atom": null}, "ground_state": {"method": "r²SCAN", "program": "dft", "energy_above_hull_meV_per_atom": 96, "magnetic_order": "ferromagnetic"}, "notes_on_the_results": {"notes": ["With the Fe on Co or Si, a check fails. The crystal itself has a lower form, into which the defect lets it relax. With the atom put back, the supercell of 64 atoms relaxes to 5 meV per atom under the crystal, or 0.30 eV in all. There Si has moved furthest, by 0.04 Å, and to within 0.1 Å the space group is P6_3/mmc. In a metal, so small a gain may come from the sampling of k-points. So the numbers below are only as calculated, and none counts as a value.", "Its heat of solution on Co is −0.09 eV, counted from ferromagnetic bcc Fe (space group Im-3m), so dissolving it gives off heat. By these energies the host lies above a mixture of other phases, and so can't grow in equilibrium. The conditions that those would set stand in for its growth, with a chemical potential, counted from the element at 0 K, of 0.00 eV for Co. The heat would be −0.07 eV on Si. At saturation the heat on Co is 0.67 eV, with chemical potentials, counted from the elements at 0 K, of −0.76 eV for Fe and 0.00 eV for Co, in equilibrium with elemental Co, solid CoSi from the Materials Project and solid FeCo₅Si₂ from our own calculations. That heat depends on how stable solid FeCo₅Si₂ really is, for which only a predicted structure was used. The higher the heat at saturation, the less dissolves. The host lies 95 meV per atom above its competing phases of other formulas, and is taken as level with them for the chemical potentials, which is a convention: setting them by the host and some of those phases could move a heat by many times that much. r²SCAN puts the magnetic metal Fe too low in energy beside many of its compounds, so a heat that is counted from it may be some tenths of an eV too high, above all where the solute loses its moment.", "With the Fe on Co, relaxing moves the nearest atoms: 8 Co by under 0.01 Å on average; 4 Si by 0.04 Å outwards on average. The Fe ends 0.09 Å off the site, and as nearest neighbours has 8 Co at 2.43 to 2.49 Å and 4 Si at 2.52 Å. By the cell's stress and the host's bulk modulus, each atom of Fe would swell the crystal by 1.3 Å³, or 12% of a mean atom's volume. The solute is set against the supercell relaxed without it, which lies 0.30 eV under the undistorted crystal. The Fe has a moment of 2.67 μB, along the host's. It changes the crystal's net moment by +0.72 μB.", "No site between the atoms was calculated. Each cell was relaxed again after the Fe had been pushed 0.3 Å off its place, so that no symmetry could hold it. That lowered the cell's energy by 0.23 eV for the lone Fe on Co and 0.22 eV for the lone Fe on Si, and the results above are for those forms. A lower form may still have been missed. Zero-point motion and the entropy of vibrations are left out.", "The remaining notes are on the crystal's structure and ground state.", "The crystal lies 96 meV per atom above another structure of this formula, one built by analogy with a form of Fe₃Si, in space group Fm-3m."]}, "run_times": {"this_property": ["Choice of a supercell: 4 s on 16 vCPUs (AMD EPYC).", "r²SCAN single point, 3 runs (8 atoms, 1,728 k-points, spin-polarised): 53 to 59 s each on 4 vCPUs (Intel Xeon), summing to 2.8 min.", "r²SCAN relaxation in a fixed cell, 8 runs (64 atoms, 3×3×3 k-mesh, spin-polarised): from 2.6 min (6 steps) to 5.7 min (5 steps) on 16 vCPUs (AMD EPYC), summing to 30 min.", "r²SCAN single point, 14 runs (64 atoms, spin-polarised): from 1.8 min (3×3×3 k-mesh) to 22 min (6×6×6 k-mesh) on 16 vCPUs (AMD EPYC), summing to 1.9 h.", "Together these used 38 vCPU-hours.", "Its runs, timed or not, include those on the perfect crystal, but not any shared ones behind its elements' energies and its competing phases."]}}